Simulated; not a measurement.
{"case": "Hf in place of Ge or Si at the interface of SiO₂ on Si₀.₇₅Ge₀.₂₅(001)", "method": "The results below are calculated by density functional theory, and not measured. Each follows the name of its functional. The learned potential PET-MAD relaxed 326 starting structures. From its lowest, undistorted sites, forms found in other regions and displacements of the best, r²SCAN in our DFT code (PAW, 500 eV, Gaussian smearing of 0.1 eV) relaxed 33 to 0.02 eV/Å on a shifted 3×3 k-mesh, and gave the listed sites' values on 5×5. The slab has a dipole correction. Its two ends are held, at the distance that PET-MAD's relaxation or else the clean cell gave, unless r²SCAN's stress across it was over 0.3 GPa and so reset that. HSE06, also in our DFT code, ran on the whole cell at r²SCAN's structures. Its value is its difference from r²SCAN on 3×3, added to r²SCAN's. Taking that on 2×2 instead moves the energies and shifts that are given by up to 0.01 eV. For the lower density, only each region's lowest site, and any undistorted rival of a distorted one, were relaxed again by r²SCAN in a wider cell, with spin where they had it and values on 3×3. The meshes leave a change of under about 0.03 eV between the densities unresolved. A site has spin only where a moment is given. Nothing has spin–orbit coupling.", "check_against_measurements": "This method failed its check against measurements: at Si/SiO₂, r²SCAN missed six segregation energies from silicon's interior by 0.46 eV (root mean square), binding all five donors and acceptors 0.4 to 0.5 eV too weakly, and HSE06 did no better. Four energies that involve the oxide's interior put the dopant 2.5 to 4.6 eV too high there, and five potential steps missed measured changes in the band offset, mostly at unknown densities of dopant, by 1.06 eV, against 0.64 eV for guessing no change. No measurement tested the offsets themselves, which site is lowest, or any interface but SiO₂ on Si and on SiC.", "numerical_checks": "In 13 cases at insulators, r²SCAN single points in VASP came within 0.06 eV of our DFT code's for one segregation energy each and any shift, and a finer k-mesh moved those by up to 0.03 eV. A longer search found one lower site for that energy, of N by 0.18 eV, and a form of Se in Si that only a dense sheet can take.", "limits": "This is one ordered interface at 0 K, with one dopant atom in each cell. It has no steps, dislocations, vacancies, clusters or second phases, which can dominate a real sample, and nothing tests whether so much of the dopant would dissolve.", "interface": "Calculated figures here are r²SCAN's, unless another method is named. The slab has 29 Å of Si₀.₇₅Ge₀.₂₅(001), at r²SCAN's lattice constant (a = 5.495 Å), under 17 Å of SiO₂. The Si₀.₇₅Ge₀.₂₅ is an ordered stand-in for the random alloy, in which every atom has one Ge and three Si neighbours. Its planes come in pairs, alternately of pure Si and half Ge, and it ends in one plane of pure Si, so no Ge bonds to O. The oxide is one small network of SiO₄ tetrahedra, of about 2.2 g/cm³ on average, which stands in for the glass but repeats with the cell. The middle of its widest cage is about 3.0 Å from the nearest atom. No bond dangles, and hydrogen closes both outer faces. The cell has four Si atoms that bond both to O and to the semiconductor, with which they are counted. They lie in one plane, and each has two O neighbours. Two O atoms each bridge two of them. It is from 144 networks that were annealed by switching bonds under a model of springs. Of the denser ones, the learned potential PET-MAD picked and annealed four of low energy, and r²SCAN's energies chose among those. A real interface has many local structures, and this is only one. It was relaxed in r²SCAN with its top free, and its outer atoms at both ends are held from then on. Two dozen coolings of 3 ps with PET-MAD, which began at 700 to 1900 K, all returned to it.", "definitions": "The segregation energy is that of the cell with Hf on the lowest site found at the interface, less that with it on the lowest found in one side's interior, both in place of Ge or Si. It is negative where the dopant prefers the interface, which reaches from about 3.9 Å under the boundary to 2.7 Å over it. The boundary is the height at which Si₀.₇₅Ge₀.₂₅, below, meets SiO₂. The energies in sites count from that lowest site at the interface. Every cell is neutral and has one dopant, so in an interior too the dopants form a sheet. Its carriers can pass to the other side, 1 to 2 nm away, so that reference isn't a bulk crystal's at a set Fermi level. The shift, or potential step, is the rise that the dopant gives to the bands of SiO₂ against those of Si₀.₇₅Ge₀.₂₅, from the electrostatic potential at each side's deep atoms. Hf was also tried in place of O or as an interstitial, with DFT only where the potential put that near the lowest. Sites that replace different atoms are compared at the chemical potentials that the crystals Si, Ge and SiO₂ set, which is the oxygen-poor limit, with silica or germania in the quartz form.", "warnings": ["Some of these results are doubtful; see the notes after them."], "dopant_density_in_1e14_per_cm2": 1.66, "segregation_energy_eV": {"from the interior of Si₀.₇₅Ge₀.₂₅": {"r2SCAN": -3.55, "HSE06": -3.61}, "from the interior of SiO₂": {"r2SCAN": null, "HSE06": null}}, "potential_step_eV": {"r2SCAN": -0.03, "HSE06": -0.03}, "lowest_site_at_the_interface": {"relaxed_in": "r2SCAN", "place": "the interface", "sort": "in place of Si", "height_over_the_boundary_A": 2.4, "neighbours": "4 O at 1.92 to 1.96 Å", "replaces_atom": 115, "largest_move_of_another_atom_A": 0.7}, "partition_energy_eV": {"inside SiO₂ less inside Si₀.₇₅Ge₀.₂₅": {"r2SCAN": null, "HSE06": null}}, "at_a_lower_density_in_r2SCAN": {"dopant_density_in_1e14_per_cm2": 0.83, "segregation_energy_eV": {"from the interior of Si₀.₇₅Ge₀.₂₅": -3.36, "from the interior of SiO₂": null}, "potential_step_eV": 0.04, "neighbours_at_the_interface": "4 O at 1.92 to 1.96 Å"}, "sites": [{"relaxed_in": "r2SCAN", "place": "the interior of Si₀.₇₅Ge₀.₂₅", "sort": "in place of Si", "height_over_the_boundary_A": -11.4, "neighbours": "3 Si at 2.58 Å and 1 Ge at 2.59 Å", "replaces_atom": 36, "counts_as_the_interface": false, "energy_eV": {"r2SCAN": 3.57}}, {"relaxed_in": "r2SCAN", "place": "the interior of Si₀.₇₅Ge₀.₂₅", "sort": "in place of Si", "height_over_the_boundary_A": -10.9, "neighbours": "4 Si at 2.52 to 3.18 Å and 2 Ge at 2.80 to 3.12 Å", "replaces_atom": 36, "moved_off_that_site_A": 0.9, "counts_as_the_interface": false, "energy_eV": {"r2SCAN": 3.55, "HSE06": 3.61}, "raises_the_upper_ends_levels_against_the_lowers_by_eV": {"r2SCAN": -0.39}}, {"relaxed_in": "r2SCAN", "place": "the sixth atomic layer of Si₀.₇₅Ge₀.₂₅", "sort": "in place of Si", "height_over_the_boundary_A": -7.3, "neighbours": "3 Si at 2.58 to 2.59 Å and 1 Ge at 2.60 Å", "replaces_atom": 22, "counts_as_the_interface": false, "energy_eV": {"r2SCAN": 3.5}}, {"relaxed_in": "r2SCAN", "place": "the third atomic layer of Si₀.₇₅Ge₀.₂₅", "sort": "in place of Ge", "height_over_the_boundary_A": -2.8, "neighbours": "1 O at 2.39 Å, 3 Si at 2.58 to 2.70 Å and 1 Ge at 2.60 Å", "replaces_atom": 11, "moved_off_that_site_A": 0.5, "counts_as_the_interface": true, "energy_eV": {"r2SCAN": 3.4}, "potential_step_eV": {"r2SCAN": -0.47}}, {"relaxed_in": "r2SCAN", "place": "the first atomic layer of Si₀.₇₅Ge₀.₂₅", "sort": "in place of Si", "height_over_the_boundary_A": -0.2, "neighbours": "2 O at 1.89 to 1.92 Å, 1 Si at 2.59 Å and 1 Ge at 2.66 Å", "replaces_atom": 4, "largest_move_of_another_atom_A": 0.6, "counts_as_the_interface": true, "energy_eV": {"r2SCAN": 1.21}, "potential_step_eV": {"r2SCAN": -0.21}}, {"relaxed_in": "r2SCAN", "place": "the interface", "sort": "in place of Si", "height_over_the_boundary_A": 2.4, "neighbours": "4 O at 1.92 to 1.96 Å", "replaces_atom": 115, "largest_move_of_another_atom_A": 0.7, "counts_as_the_interface": true, "energy_eV": {"r2SCAN": 0.0, "HSE06": 0.0}, "potential_step_eV": {"r2SCAN": -0.03, "HSE06": -0.03}}, {"relaxed_in": "r2SCAN", "place": "the interface", "sort": "in place of Si", "height_over_the_boundary_A": 2.4, "neighbours": "4 O at 1.93 to 1.95 Å", "replaces_atom": 106, "counts_as_the_interface": true, "energy_eV": {"r2SCAN": 0.26}, "potential_step_eV": {"r2SCAN": -0.04}}, {"relaxed_in": "r2SCAN", "place": "the interface", "sort": "in place of Si", "height_over_the_boundary_A": 2.5, "neighbours": "4 O at 1.92 to 1.96 Å", "replaces_atom": 116, "counts_as_the_interface": true, "energy_eV": {"r2SCAN": 0.25}, "potential_step_eV": {"r2SCAN": -0.05}}, {"relaxed_in": "r2SCAN", "place": "the interface", "sort": "in place of Si", "height_over_the_boundary_A": 2.6, "neighbours": "4 O at 1.92 to 1.96 Å", "replaces_atom": 109, "largest_move_of_another_atom_A": 0.8, "counts_as_the_interface": true, "energy_eV": {"r2SCAN": 0.25}, "potential_step_eV": {"r2SCAN": -0.17}}, {"relaxed_in": "r2SCAN", "place": "the interior of SiO₂", "sort": "in place of Si", "height_over_the_boundary_A": 8.9, "neighbours": "4 O at 1.91 to 1.94 Å", "replaces_atom": 111, "counts_as_the_interface": false, "energy_eV": {"r2SCAN": 0.11}, "raises_the_upper_ends_levels_against_the_lowers_by_eV": {"r2SCAN": -0.11}}, {"relaxed_in": "r2SCAN", "place": "the interior of SiO₂", "sort": "in place of Si", "height_over_the_boundary_A": 8.9, "neighbours": "4 O at 1.91 to 1.94 Å", "replaces_atom": 102, "counts_as_the_interface": false, "energy_eV": {"r2SCAN": 0.01, "HSE06": -0.03}, "raises_the_upper_ends_levels_against_the_lowers_by_eV": {"r2SCAN": 0.11}}], "change_in_an_electrons_potential_energy": {"about": "In r²SCAN, with the dopant on that lowest site: the median over the other atoms in slices of 4 Å, against the deep atoms of Si₀.₇₅Ge₀.₂₅.", "height_over_the_boundary_A": [-29, -27, -22, -18, -14, -10, -6, -2, 2, 6, 10, 14, 17], "eV": [0.0, 0.0, 0.0, 0.0, 0.0, 0.0, 0.0, -0.01, -0.02, -0.05, -0.02, -0.03, -0.03]}, "why_null": ["For r²SCAN's segregation energy from SiO₂, HSE06's segregation energy from SiO₂, r²SCAN's partition energy, HSE06's partition energy and the lower density's energy from SiO₂: such values for the interior of SiO₂ missed measurements by 2.5 eV or more, so the calculated energies in the oxide are given only in sites."], "structures": {"about": "Cartesian positions in Å, both relaxed in r²SCAN. The doped one has the lowest site at the interface, and began from PET-MAD's relaxed structure. Atoms count from 1.", "cell": [[7.7711, 0.0, 0.0], [0.0, 7.7711, 0.0], [0.0, 0.0, 60.6034]], "boundary_z": 36.75, "held_atoms": [81, 82, 83, 84, 85, 86, 87, 88, 89, 90, 91, 92, 93, 94, 95, 96, 97, 98, 105, 108, 119, 120, 121, 122, 143, 144, 148, 149, 162], "clean": ["Si 6.078 1.898 36.127", "Si 5.504 5.897 36.236", "Si 1.533 2.021 36.239", "Si 2.359 5.740 36.272", "Ge 5.836 3.930 34.938", "Si 5.748 7.756 34.843", "Ge 1.997 7.765 35.046", "Si 1.937 3.900 34.893", "Ge 3.876 3.869 33.500", "Si 3.837 0.013 33.499", "Ge 0.017 7.734 33.572", "Si 0.004 3.924 33.527", "Si 3.872 1.922 32.124", "Si 3.852 5.846 32.146", "Si 0.005 1.953 32.203", "Si 7.770 5.821 32.138", "Si 5.842 1.911 30.825", "Si 5.811 5.859 30.816", "Si 1.918 1.970 30.807", "Si 1.929 5.806 30.785", "Ge 5.847 3.883 29.454", "Si 5.804 0.002 29.433", "Ge 1.953 0.007 29.431", "Si 1.906 3.882 29.422", "Ge 3.862 3.880 28.041", "Si 3.898 0.006 28.034", "Ge 7.741 7.770 28.027", "Si 0.003 3.886 28.028", "Si 3.880 1.925 26.657", "Si 3.880 5.846 26.668", "Si 7.759 1.962 26.656", "Si 7.761 5.809 26.655", "Si 5.819 1.923 25.308", "Si 5.818 5.848 25.312", "Si 1.935 1.964 25.314", "Si 1.938 5.807 25.317", "Ge 5.842 3.887 23.938", "Si 5.800 -0.001 23.937", "Ge 1.959 -0.001 23.943", "Si 1.917 3.886 23.939", "Ge 3.857 3.885 22.535", "Si 3.897 0.000 22.536", "Ge 7.744 7.770 22.538", "Si 0.013 3.886 22.538", "Si 3.879 1.923 21.163", "Si 3.879 5.848 21.163", "Si 7.766 1.962 21.165", "Si 7.766 5.809 21.164", "Si 5.823 1.923 19.818", "Si 5.823 5.847 19.818", "Si 1.937 1.962 19.817", "Si 1.937 5.809 19.816", "Ge 5.845 3.885 18.445", "Si 5.805 0.000 18.445", "Ge 1.959 0.000 18.444", "Si 1.919 3.885 18.444", "Ge 3.860 3.885 17.041", "Si 3.902 0.000 17.043", "Ge 7.745 0.000 17.041", "Si 0.016 3.885 17.043", "Si 3.882 1.923 15.669", "Si 3.882 5.848 15.670", "Si 7.768 1.963 15.669", "Si 7.768 5.808 15.669", "Si 5.825 1.925 14.323", "Si 5.825 5.846 14.323", "Si 1.940 1.960 14.323", "Si 1.940 5.811 14.323", "Ge 5.845 3.886 12.947", "Si 5.808 0.000 12.954", "Ge 1.960 0.000 12.947", "Si 1.923 3.885 12.955", "Ge 3.858 3.886 11.545", "Si 3.908 0.000 11.554", "Ge 7.743 0.000 11.545", "Si 0.022 3.886 11.554", "Si 3.885 1.919 10.178", "Si 3.885 5.852 10.178", "Si 7.771 1.967 10.179", "Si 7.771 5.805 10.179", "Si 5.828 1.943 8.837", "Si 5.828 5.828 8.837", "Si 1.943 1.943 8.837", "Si 1.943 5.828 8.837", "Ge 5.828 3.886 7.463", "Si 5.828 0.000 7.463", "Ge 1.943 0.000 7.463", "Si 1.943 3.886 7.463", "H 4.639 3.886 6.500", "H 7.017 3.886 6.500", "H 6.982 0.000 6.528", "H 4.674 0.000 6.528", "H 3.132 0.000 6.500", "H 0.754 0.000 6.500", "H 0.789 3.886 6.528", "H 3.097 3.886 6.528", "Si 1.679 1.050 52.481", "Si 4.828 1.709 52.430", "Si 5.708 2.618 49.634", "Si 2.192 5.309 46.961", "Si 3.246 2.500 47.759", "Si 3.583 0.050 45.852", "Si 0.408 5.369 44.372", "Si 7.330 2.585 43.674", "Si 5.673 6.697 53.103", "Si 6.471 5.452 39.114", "Si 0.848 1.687 49.644", "Si 0.660 5.864 52.518", "Si 1.592 6.128 39.198", "Si 4.865 2.544 41.708", "Si 6.780 0.115 45.520", "Si 2.473 6.893 43.010", "Si 6.314 5.527 50.450", "Si 2.009 1.757 41.981", "Si 6.105 2.251 39.030", "Si 1.358 1.457 39.128", "Si 4.096 5.524 40.944", "Si 0.080 6.860 48.335", "H 1.034 1.482 53.723", "H 5.145 3.003 53.045", "H 1.519 4.835 53.103", "H 4.683 6.057 53.972", "O 3.940 5.775 36.702", "O 4.717 2.308 48.401", "O 1.003 2.541 42.951", "O 2.837 7.581 44.433", "O 5.131 1.861 40.260", "O 1.892 7.709 39.144", "O 7.511 1.467 39.168", "O 3.085 1.431 46.548", "O 4.602 4.114 41.515", "O 1.657 0.186 42.106", "O 6.360 3.845 39.051", "O 3.552 1.943 42.427", "O 3.183 6.577 46.803", "O 2.723 5.399 40.089", "O 7.180 4.125 44.143", "O 6.387 6.038 37.602", "O 1.572 5.553 37.682", "O 1.473 5.628 43.175", "O 5.177 0.104 45.642", "O 5.400 1.847 37.623", "O 7.171 6.200 53.504", "O 1.528 7.214 52.289", "O 1.319 5.033 45.647", "O 7.261 1.541 44.912", "O 7.687 1.903 36.373", "O 5.601 0.539 53.247", "O 3.244 1.429 52.516", "O 1.869 2.241 40.446", "O 3.824 6.472 42.227", "O 2.107 2.334 48.888", "O 0.114 5.846 39.786", "O 5.560 4.151 50.108", "O 0.990 1.846 51.244", "O 6.501 6.344 49.065", "O 0.839 0.116 49.308", "O 1.996 2.160 37.808", "O 0.016 5.309 51.121", "O 6.138 2.252 42.645", "O 7.269 6.691 44.551", "O 5.406 6.317 51.535", "O 7.231 2.360 49.160", "O 7.463 7.628 46.965", "O 3.104 4.016 47.231", "O 1.102 5.622 48.117", "O 5.280 6.094 40.001", "O 5.322 1.673 50.885"], "doped": ["Si 5.927 1.802 35.924", "Si 5.448 5.846 36.103", "Si 1.370 1.929 36.134", "Si 2.289 5.668 36.147", "Ge 5.760 3.869 34.792", "Si 5.686 7.663 34.643", "Ge 1.888 7.693 34.916", "Si 1.835 3.812 34.787", "Ge 3.779 3.803 33.376", "Si 3.738 -0.056 33.356", "Ge -0.050 7.653 33.391", "Si -0.072 3.858 33.381", "Si 3.794 1.860 31.985", "Si 3.755 5.775 32.004", "Si -0.064 1.890 32.048", "Si 7.700 5.740 31.970", "Si 5.765 1.851 30.680", "Si 5.725 5.792 30.672", "Si 1.850 1.912 30.652", "Si 1.855 5.737 30.617", "Ge 5.775 3.822 29.301", "Si 5.732 -0.059 29.287", "Ge 1.887 -0.052 29.275", "Si 1.841 3.818 29.255", "Ge 3.799 3.823 27.876", "Si 3.834 -0.049 27.877", "Ge 7.672 7.716 27.874", "Si -0.067 3.830 27.870", "Si 3.823 1.870 26.494", "Si 3.823 5.794 26.506", "Si 7.696 1.908 26.496", "Si 7.701 5.757 26.497", "Si 5.763 1.874 25.141", "Si 5.762 5.802 25.148", "Si 1.876 1.915 25.152", "Si 1.881 5.760 25.155", "Ge 5.793 3.841 23.772", "Si 5.751 -0.047 23.768", "Ge 1.908 -0.047 23.778", "Si 1.867 3.840 23.776", "Ge 3.809 3.846 22.368", "Si 3.849 -0.040 22.367", "Ge 7.697 7.730 22.368", "Si -0.033 3.847 22.369", "Si 3.838 1.886 20.992", "Si 3.838 5.810 20.991", "Si 7.726 1.924 20.993", "Si 7.726 5.771 20.991", "Si 5.785 1.891 19.644", "Si 5.784 5.815 19.643", "Si 1.899 1.930 19.642", "Si 1.899 5.776 19.641", "Ge 5.814 3.855 18.267", "Si 5.773 -0.030 18.268", "Ge 1.928 -0.030 18.266", "Si 1.887 3.855 18.266", "Ge 3.831 3.861 16.861", "Si 3.873 -0.024 16.863", "Ge 7.715 -0.024 16.861", "Si -0.013 3.861 16.862", "Si 3.860 1.900 15.486", "Si 3.861 5.826 15.486", "Si 7.746 1.940 15.485", "Si 7.745 5.786 15.486", "Si 5.806 1.908 14.136", "Si 5.806 5.829 14.136", "Si 1.920 1.943 14.137", "Si 1.920 5.794 14.137", "Ge 5.833 3.870 12.757", "Si 5.795 -0.015 12.765", "Ge 1.947 -0.015 12.757", "Si 1.909 3.871 12.765", "Ge 3.847 3.877 11.353", "Si 3.897 -0.009 11.361", "Ge 7.732 -0.009 11.352", "Si 0.012 3.877 11.361", "Si 3.883 1.912 9.983", "Si 3.883 5.845 9.983", "Si 7.769 1.959 9.982", "Si 7.769 5.798 9.982", "Si 5.828 1.943 8.637", "Si 5.828 5.828 8.637", "Si 1.943 1.943 8.637", "Si 1.943 5.828 8.637", "Ge 5.828 3.886 7.264", "Si 5.828 0.000 7.264", "Ge 1.943 0.000 7.264", "Si 1.943 3.886 7.264", "H 4.639 3.886 6.301", "H 7.017 3.886 6.301", "H 6.982 0.000 6.329", "H 4.674 0.000 6.329", "H 3.132 0.000 6.301", "H 0.754 0.000 6.301", "H 0.789 3.886 6.329", "H 3.097 3.886 6.329", "Si 1.679 1.050 52.481", "Si 4.828 1.709 52.430", "Si 5.712 2.626 49.632", "Si 2.223 5.345 46.942", "Si 3.255 2.529 47.750", "Si 3.605 0.096 45.827", "Si 0.440 5.408 44.364", "Si 7.019 2.642 43.697", "Si 5.673 6.697 53.103", "Si 6.417 5.494 39.017", "Si 0.860 1.700 49.641", "Si 0.660 5.864 52.518", "Si 1.597 6.048 39.101", "Si 4.461 2.719 42.002", "Si 6.804 0.156 45.522", "Si 2.440 6.995 42.969", "Si 6.320 5.537 50.444", "Si 1.648 1.887 41.886", "Hf 5.815 2.021 39.083", "Si 1.348 1.294 39.033", "Si 4.061 5.605 40.869", "Si 0.096 6.885 48.330", "H 1.034 1.482 53.723", "H 5.145 3.003 53.045", "H 1.519 4.835 53.103", "H 4.683 6.057 53.972", "O 3.877 5.724 36.550", "O 4.722 2.315 48.398", "O 0.274 2.493 42.454", "O 2.889 7.634 44.389", "O 4.771 1.779 40.724", "O 2.034 7.604 39.082", "O 7.518 1.116 39.126", "O 3.096 1.474 46.525", "O 4.615 4.256 41.539", "O 1.568 0.300 42.148", "O 6.223 3.892 39.009", "O 2.967 2.494 42.595", "O 3.200 6.623 46.777", "O 2.711 5.299 40.008", "O 7.206 4.168 44.177", "O 6.310 6.041 37.485", "O 1.544 5.481 37.584", "O 1.477 5.696 43.144", "O 5.201 0.145 45.643", "O 5.060 1.686 37.307", "O 7.171 6.200 53.504", "O 1.528 7.214 52.289", "O 1.382 5.061 45.611", "O 7.294 1.573 44.889", "O 7.518 1.839 36.340", "O 5.601 0.539 53.247", "O 3.244 1.429 52.516", "O 1.790 2.189 40.303", "O 3.738 6.629 42.078", "O 2.109 2.357 48.873", "O 0.090 5.852 39.660", "O 5.568 4.163 50.094", "O 1.001 1.854 51.242", "O 6.519 6.362 49.063", "O 0.862 0.127 49.310", "O 1.890 2.028 37.687", "O 0.019 5.312 51.119", "O 5.505 2.420 43.196", "O 7.301 6.727 44.565", "O 5.406 6.317 51.535", "O 7.236 2.362 49.162", "O 7.480 7.678 46.972", "O 3.133 4.055 47.241", "O 1.114 5.650 48.083", "O 5.240 6.190 39.908", "O 5.323 1.683 50.884"]}, "notes_on_the_results": {"warnings": ["Inside Si₀.₇₅Ge₀.₂₅, the lowest site is a distorted one only at the higher density, and the lower density's values take an undistorted one.", "In r²SCAN the segregation energy from Si₀.₇₅Ge₀.₂₅ changes by +0.19 eV at the lower density, so the main value isn't a lone dopant's."]}, "run_times": ["r²SCAN relaxation in our DFT code, 57 runs (168 to 336 atoms): 110 to 1,444 s each on 16 vCPUs (AMD EPYC, Intel Xeon).", "search of the dopant's sites with the learned potential PET-MAD (168 atoms): 1,028 s on 16 vCPUs (AMD EPYC).", "r²SCAN single point in our DFT code, 23 runs (2 to 336 atoms): 8 to 289 s each on 16 vCPUs (AMD EPYC).", "HSE06 single point in our DFT code, 4 runs (168 atoms): 171 to 240 s each on 32 vCPUs (AMD EPYC).", "HSE06 single point in our DFT code, 4 runs (168 atoms): 145 to 183 s each on 16 vCPUs (AMD EPYC).", "r²SCAN single point in our DFT code, 5 runs (336 atoms): 232 to 265 s each on 32 vCPUs (AMD EPYC).", "r²SCAN band edges of a bulk crystal in our DFT code, 2 runs (8 atoms): 6 to 10 s each on 16 vCPUs (AMD EPYC).", "HSE06 band edges of a bulk crystal in our DFT code (8 atoms): 12 s on 16 vCPUs (AMD EPYC)."]}